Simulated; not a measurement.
{"formula": "Sr2IrPt3Sn4", "space_group": "P-4m2", "property": "electric field gradients and quadrupole couplings", "method": {"name": "r²SCAN", "program": "dft", "known_error": "These runs use's own PAW data, which differ from the ground state's."}, "notes": ["The gradients are for atoms at rest. Vzz is the tensor's principal value of largest size. A coupling is the size of eQVzz/h, for the isotope's tabulated quadrupole moment Q (Stone, IAEA, INDC(NDS)-0833, 2021). A site's number counts its element's sites in the structure's order.", "Spin–orbit coupling is left out, which can move the gradients at and beside Ir, Pt and Sn. In our tests it moved some heavy elements' by next to nothing, and Bi's in Bi₂Se₃ by over half."], "caution": "Some of these results are doubtful; see the notes after them.", "structure": {"cell": {"a": 4.549, "c": 11.015}, "sites": [["Sr", "2g", 0, 0.5, 0.2458], ["Ir", "1a", 0, 0, 0], ["Pt", "1b", 0.5, 0.5, 0], ["Pt", "2g", 0, 0.5, 0.632], ["Sn", "1c", 0.5, 0.5, 0.5], ["Sn", "1d", 0, 0, 0.5], ["Sn", "2g", 0, 0.5, 0.8735]], "relaxed_in": "r²SCAN", "starting_structure": "a calculated one from the Alexandria database"}, "values": {"sites": {"Sr": {"Vzz_1e21_V_per_m2": 1.5, "asymmetry": 0.48, "isotope": "87Sr", "quadrupole_coupling_size_MHz": 11.1, "highest_NQR_line_MHz": 1.81}, "Ir": {"Vzz_1e21_V_per_m2": -6.5, "asymmetry": 0.0, "Vzz_axis": "along c", "isotope": "191Ir", "quadrupole_coupling_size_MHz": 128, "highest_NQR_line_MHz": 64.1}, "Pt1": {"Vzz_1e21_V_per_m2": 7.54, "asymmetry": 0.0}, "Pt2": {"Vzz_1e21_V_per_m2": -6.53, "asymmetry": 0.16}, "Sn1": {"Vzz_1e21_V_per_m2": -11.9, "asymmetry": 0.0}, "Sn2": {"Vzz_1e21_V_per_m2": -11.9, "asymmetry": 0.0}, "Sn3": {"Vzz_1e21_V_per_m2": 6.59, "asymmetry": 0.53}}}, "ground_state": {"method": "r²SCAN", "program": "dft", "energy_above_hull_meV_per_atom": 18, "magnetic_order": "none"}, "notes_on_the_results": {"notes": ["At Ir, a coarser mesh of k-points changes the gradient by 11%.", "By Löwdin's projections in the DFT code, Ir's d orbitals hold 8.21 electrons, and dxy + dx²−y² − (dxz + dyz)/2 − dz² is −0.20, with z along the axis of Vzz. These counts move charge from anions to cations, so they compare only between sites with like neighbours, and to about 0.03 electron. A positive imbalance makes Vzz more positive, but uneven p orbitals, which aren't counted, often outweigh it.", "The gradient at Pt1 and Pt2 is what is left of large parts that cancel.", "The gradient at Ir is less sure than the known error says.", "At Sr, Pt1, Pt2, Sn1, Sn2 and Sn3, a coarser mesh of k-points may change the gradient by up to a quarter, or by 0.04 × 10²¹ V/m² where it is small.", "We haven't compared a gradient at Pt1 and Pt2 with measurement, so the known error doesn't cover it."]}, "run_times": {"this_property": ["r²SCAN single point with electric field gradients (10 atoms, 1,690 k-points): 92 s on 4 vCPUs (Intel Xeon).", "r²SCAN single point with electric field gradients on a coarser k-mesh as a check (10 atoms, 784 k-points): 2.6 min on 4 vCPUs (Intel Xeon).", "r²SCAN single point (10 atoms, 384 k-points): 43 s on 4 vCPUs (AMD EPYC).", "Together these used 20 vCPU-minutes."]}}